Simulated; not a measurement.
{"formula": "RbPt3", "space_group": "Pmmn", "property": "optical response and colour of a metal", "method": {"name": "r²SCAN", "program": "dft", "known_error": "In our tests on 21 metals, its reflectance near 633 nm missed the measured one by 4 percentage points in the median, but by 19 to 28 in copper, TiN and AuAl₂, and in an earlier test by 38 in VN."}, "notes": ["The spectrum is that of independent particles, without local fields or spin–orbit coupling. The free electrons' damping isn't calculated, but taken as 0.1 eV. The transitions between bands are smeared by 0.1 eV, and their lifetimes, which would smooth peaks and dips, are left out.", "A reflectance is a flat surface's at normal incidence, and the colour is that of its mirror reflection in daylight. They and ε are means over polarisations. The film is free-standing and has that mean ε, and the sunlight is AM1.5G. The sphere is far smaller than the wavelength, and a value for a range is a mean over photon energy.", "The lowest plasmon is taken as the first energy at which ε₁ rises through zero with an ε₂ under 2, or under 5 if that zero is sharp. The strongest peak of energy loss can lie far higher."], "caution": "The crystal's structure or ground state is in some doubt; see the notes after the results.", "values": {"unscreened_plasma_energy_of_free_electrons_eV": 4.44, "least_unscreened_plasma_energy_over_polarisations_eV": 0.4, "polarisation_of_plasmon_and_onset": "along a", "lowest_plasmon_eV": 6.9, "interband_onset_eV": null, "reflectance_percent": {"450 nm": 55, "550 nm": 56, "633 nm": 56, "650 nm": 56}, "permittivity_at_633_nm": {"ε1": -9.5, "ε2": 9.7}, "interband_ε2": {"0.5 eV": 62, "0.75 eV": 60, "1 eV": 26, "1.25 eV": 21, "1.5 eV": 15, "2 eV": 9.2, "3 eV": 4.0, "5 eV": 3.2}, "plasmonic_quality_−ε1/ε2_at_633_nm": 0.98, "colour_CIELAB": {"L*": 80, "a*": -1, "b*": 1, "C*": 2}, "sunlight_absorbed_by_an_opaque_piece_percent": 43, "daylight_through_a_10_nm_film_percent": 43, "width_of_hyperbolic_range_eV": 2.64, "absorption_of_a_small_sphere_in_water_um2_per_um3": {"400 to 700 nm": 13, "700 to 1350 nm": 2.7}, "mean_interband_ε2_from_800_to_2500_nm": 37}, "structure": {"origin_choice": 2, "cell": {"a": 4.492, "b": 7.753, "c": 6.202}, "sites": [["Rb", "2a", 0.25, 0.25, 0.0583], ["Pt", "2b", 0.25, 0.75, 0.4688], ["Pt", "4e", 0.25, 0.0793, 0.5514]], "relaxed_in": "r²SCAN", "starting_structure": "a calculated one from the Alexandria database"}, "ground_state": {"method": "r²SCAN", "program": "dft", "energy_above_hull_meV_per_atom": 37, "magnetic_order": "none"}, "notes_on_the_results": {"notes": ["The free electrons' plasma energy is 4.44 eV (6.3 along a, 4.4 along b and 0.4 along c). The plasmon is given for light polarised along a, where the crystal conducts best. With the transitions between bands, the lowest plasmon lies at 6.90 eV, where that polarisation's ε₁ rises through zero and ε₂, with the free electrons' part, is 1.6. By axis, the lowest plasmons are: 6.90 eV along a, 7.01 eV (a zero at 0.46 eV is too damped) along b and none under 8 eV along c.", "Up to 8 eV, the mean ε₂ of the transitions between bands has a local peak of 4.4 at 5.9 eV. For light polarised along a, the ε₂ of the transitions between bands is already over 1 at 0.3 eV, the lowest energy that is looked at, so no onset is given. A clear window, in which it stays under 1 just above the plasmon, is looked for only where the plasmon lies under 5 eV.", "At 633 nm, by axis, ε is −12 + 15i along a, −22 + 13i along b and 5.6 + 0.73i along c. Depending on the polarisation, it reflects 69% along a, 81% along b and 17% along c, a contrast of 65 points by the unrounded values.", "Between 0.5 and 5 eV, a small sphere of it in water absorbs with its most prominent peak at 4.52 eV, where its cross-section for each volume is 103 μm² per μm³ and ε is −2.5 + 2.7i for the polarisation that absorbs most. The sphere's plasmon needs ε₁ near −3.5 and a small ε₂.", "From 1.63 eV to 4.27 eV the crystal is hyperbolic: ε₁ is negative for one polarisation and positive for another, and in both larger in size than ε₂. The loss matters least at 2.28 eV, where ε is −13 + 13i along a, −15 + 8.2i along b and 5.9 + 0.79i along c. Its lower end is set by the negative ε₁, and just beyond it ε is −26 + 26i along b. Its upper end is set by the negative ε₁, and just beyond it ε is −2.9 + 2.9i along a. The next widest such range is from 0.30 to 1.50 eV.", "The remaining notes are on the crystal's structure and ground state.", "Spin–orbit coupling takes the ground state's density of states at the Fermi level from 0.57 to 0.73 per eV per atom. So large a change may come from a sharp peak, and is then unreliable."]}, "run_times": {"this_property": ["r²SCAN single point with independent-particle optics (8 atoms, 280 k-points, 140-point k-mesh for the optics, 154 bands, k·p interpolation between the k-points): 5.1 min on 4 vCPUs (Intel Xeon)."]}}